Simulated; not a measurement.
{"formula": "C9H8O4S", "space_group": "P-1", "property": "electric field gradients and quadrupole couplings", "method": {"name": "r²SCAN+rVV10", "program": "dft", "known_error": "In our tests on 74 crystals, 83 quadrupole couplings of various elements lay typically 10% from the measured ones, and within 25% four times in five, though small ones can be far off."}, "notes": ["The gradients are for atoms at rest. Vzz is the tensor's principal value of largest size. A coupling is the size of eQVzz/h, for the isotope's tabulated quadrupole moment Q (Stone, IAEA, INDC(NDS)-0833, 2021). A site's number counts its element's sites in the structure's order.", "Our tests had no ²H. Where water or a CH₃, NH₃ or NH₄ group turns, a measured coupling is an average, and can be far smaller.", "The remaining notes are on the crystal's structure and ground state.", "In a crystal of molecules, the gap in r²SCAN+rVV10 was typically 35 to 45% narrower than by G₀W₀ in our tests."], "caution": "Some of these results are doubtful; see the notes after them.", "values": {"sites": {"C1": {"Vzz_1e21_V_per_m2": 3.39, "asymmetry": 0.23}, "C2": {"Vzz_1e21_V_per_m2": -2.55, "asymmetry": 0.64}, "C3": {"Vzz_1e21_V_per_m2": 2.47, "asymmetry": 0.33}, "C4": {"Vzz_1e21_V_per_m2": 1.24, "asymmetry": 0.94}, "C5": {"Vzz_1e21_V_per_m2": 1.97, "asymmetry": 0.64}, "C6": {"Vzz_1e21_V_per_m2": 2.61, "asymmetry": 0.16}, "C7": {"Vzz_1e21_V_per_m2": 3.44, "asymmetry": 0.11}, "C8": {"Vzz_1e21_V_per_m2": 3.52, "asymmetry": 0.89}, "C9": {"Vzz_1e21_V_per_m2": 4.03, "asymmetry": 0.74}, "H1": {"Vzz_1e21_V_per_m2": 2.7, "asymmetry": 0.03, "isotope": "2H", "quadrupole_coupling_size_MHz": 0.187, "highest_NQR_line_MHz": 0.142}, "H2": {"Vzz_1e21_V_per_m2": 2.83, "asymmetry": 0.06, "isotope": "2H", "quadrupole_coupling_size_MHz": 0.196, "highest_NQR_line_MHz": 0.15}, "H3": {"Vzz_1e21_V_per_m2": 2.88, "asymmetry": 0.09, "isotope": "2H", "quadrupole_coupling_size_MHz": 0.199, "highest_NQR_line_MHz": 0.153}, "H4": {"Vzz_1e21_V_per_m2": 2.64, "asymmetry": 0.04, "isotope": "2H", "quadrupole_coupling_size_MHz": 0.182, "highest_NQR_line_MHz": 0.139}, "H5": {"Vzz_1e21_V_per_m2": 2.26, "asymmetry": 0.15, "isotope": "2H", "quadrupole_coupling_size_MHz": 0.156, "highest_NQR_line_MHz": 0.123}, "H6": {"Vzz_1e21_V_per_m2": 2.89, "asymmetry": 0.08, "isotope": "2H", "quadrupole_coupling_size_MHz": 0.2, "highest_NQR_line_MHz": 0.154}, "H7": {"Vzz_1e21_V_per_m2": 2.91, "asymmetry": 0.06, "isotope": "2H", "quadrupole_coupling_size_MHz": 0.201, "highest_NQR_line_MHz": 0.154}, "H8": {"Vzz_1e21_V_per_m2": 2.31, "asymmetry": 0.19, "isotope": "2H", "quadrupole_coupling_size_MHz": 0.16, "highest_NQR_line_MHz": 0.127}, "O1": {"Vzz_1e21_V_per_m2": 12.3, "asymmetry": 0.1, "Vzz_axis": "at 46° to the line to its nearest atom, an H", "isotope": "17O", "quadrupole_coupling_size_MHz": 7.62, "highest_NQR_line_MHz": 2.28}, "O2": {"Vzz_1e21_V_per_m2": 12.7, "asymmetry": 0.21, "Vzz_axis": "at 46° to the line to its nearest atom, an H", "isotope": "17O", "quadrupole_coupling_size_MHz": 7.85, "highest_NQR_line_MHz": 2.33}, "O3": {"Vzz_1e21_V_per_m2": -12.4, "asymmetry": 0.48, "Vzz_axis": "at 86° to its shortest bond (to C)", "isotope": "17O", "quadrupole_coupling_size_MHz": 7.69, "highest_NQR_line_MHz": 2.21}, "O4": {"Vzz_1e21_V_per_m2": -13.1, "asymmetry": 0.34, "Vzz_axis": "at 86° to its shortest bond (to C)", "isotope": "17O", "quadrupole_coupling_size_MHz": 8.12, "highest_NQR_line_MHz": 2.38}, "S": {"Vzz_1e21_V_per_m2": -23.3, "asymmetry": 0.84, "isotope": "33S", "quadrupole_coupling_size_MHz": 39.1, "highest_NQR_line_MHz": 21.8}}}, "structure": {"cell": {"a": 4.93, "b": 9.193, "c": 10.487, "alpha": 69.69, "beta": 80.23, "gamma": 78.25}, "sites": [["C", "2i", 0.0872, 0.4215, 0.276], ["C", "2i", 0.0892, 0.2974, 0.7901], ["C", "2i", 0.0874, 0.7147, 0.2957], ["C", "2i", 0.0865, 0.4475, 0.8001], ["C", "2i", 0.2469, 0.9794, 0.8264], ["C", "2i", 0.2593, 0.4361, 0.3607], ["C", "2i", 0.2587, 0.584, 0.369], ["C", "2i", 0.2612, 0.4692, 0.8898], ["C", "2i", 0.3555, 0.9956, 0.6797], ["H", "2i", 0.0314, 0.9586, 0.8485], ["H", "2i", 0.0823, 0.3081, 0.2672], ["H", "2i", 0.102, 0.8265, 0.3043], ["H", "2i", 0.3718, 0.8754, 0.8904], ["H", "2i", 0.3023, 0.9407, 0.5266], ["H", "2i", 0.3931, 0.3339, 0.4188], ["H", "2i", 0.3944, 0.6006, 0.4322], ["H", "2i", 0.3697, 0.6166, 0.9539], ["O", "2i", 0.2136, 0.933, 0.6228], ["O", "2i", 0.2356, 0.6136, 0.8922], ["O", "2i", 0.4204, 0.3594, 0.9597], ["O", "2i", 0.4394, 0.9419, 0.3789], ["S", "2i", 0.307, 0.1321, 0.884]], "relaxed_in": "r²SCAN+rVV10", "starting_structure": "a measured one from the Crystallography Open Database"}, "ground_state": {"method": "r²SCAN+rVV10", "program": "dft", "energy_above_hull_meV_per_atom": 179, "magnetic_order": "none"}, "notes_on_the_results": {"notes": ["By Löwdin's projections, O2's p orbital along the axis of Vzz holds 1.36 electrons, and the two across it 1.73 each on average; O3's p orbital along the axis of Vzz holds 1.79 electrons, and the two across it 1.50 each on average; O4's p orbital along the axis of Vzz holds 1.80 electrons, and the two across it 1.49 each on average. These counts move charge from anions to cations, so they compare only between sites with like neighbours, and to about 0.03 electron. In our tests such counts followed large changes of a gradient, but not always those of about 10%.", "Where the asymmetry is near 1, Vzz's sign and axis say little.", "The remaining notes are on the crystal's structure and ground state.", "Its volume ends 7% smaller than in the measured structure from which it began. The calculation leaves out thermal and zero-point expansion."]}, "run_times": {"this_property": ["r²SCAN+rVV10 single point with electric field gradients (44 atoms, 96 k-points): 26 s on 16 vCPUs (Intel Xeon).", "r²SCAN+rVV10 single point (44 atoms, 96 k-points): 33 s on 16 vCPUs (Intel Xeon).", "Together these used 16 vCPU-minutes."]}}